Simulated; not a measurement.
{"step": "RuCl4* + Si* → RuCl3* + SiCl*", "covered_by": "Si*, 14 in the cell, or 14.4 a nm²", "face": "CsCl-type RuSi(110)", "about": "Part of a network of reactions for the thermal atomic layer deposition of RuSi on itself. The slab was cut from the crystal at rev-vdW-DF2's lattice (a = 2.931 Å), and is 6.3 Å thick, with its lowest 50% of atoms held and Ru and Si outermost. In rev-vdW-DF2 it had the lowest surface energy of 8 endings of 5 low-index faces that aren't polar, each in its smallest cell, at chemical potentials midway between those of the film's equilibria with its two neighbouring solids. In rev-vdW-DF2's tests of this slab with Cl, CO and an adatom, a finer k-mesh than the energies' moved an energy of adsorption by up to 0.03 eV (1.5%), a wider cell (where the site was the same) by 0.02 eV (1.1%), and more held layers by 0.04 eV (2.2%), where the percentages are of those energies' mean size. The film is taken to be this form of the crystal, though it may grow in another, or be amorphous.", "method": "Plane-wave PAW DFT in our DFT code. rev-vdW-DF2 made the structures and vibrations, from starts that learned potentials proposed, and r²SCAN+rVV10, optB88-vdW and RPBE are single points on those structures. optB88-vdW is close kin to rev-vdW-DF2, so their agreement shows little. RPBE has no dispersion, so it binds large fragments too weakly, to the slab and to each other. A star marks what is adsorbed. Energies are electronic, with no zero-point energy unless they say so. PET-MAD ran with D3 dispersion. The slab is Ru32Si32, with its lowest 32 atoms held, in a cell of 0.97 nm² by 27.5 Å, with a dipole correction. Its k-mesh is 2×2 shifted for structures and 3×3 for energies, which are extrapolated from a Gaussian smearing of 0.2 eV. Each energy had a search for lower electronic states. rev-vdW-DF2's also tested for a magnet, and the other methods have spin only where it found one. In a bond or a structure the slab's atoms are marked (s) and the layer's (l), and z is from the slab's highest atom under the layer alone. Atoms count as bonded within 1.22 times the sum of their covalent radii plus 0.1 Å, and hollows of different stacking aren't told apart. Wavenumbers are with the slab held still, so by the reduced mass the stretch of a bond to one of its atoms is too low, by up to about half where that atom is much the lighter. The layer is held still too, so the stretch of a heavy atom's bond to one of its light atoms can be several times too low. The layer serves as the surface. Its atoms stay near their places in the lowest arrangement found in which all touch the slab, and none of the slab's moves by over about 1.8 Å. Each energy is taken against that layer alone. Whatever the equation names is added to the whole layer. Whether such a layer would form, or last at a process's temperature, isn't tested here. Each reactant and product is at its lowest found, in a cell of its own with the whole layer. But RuCl4* was sought by landing the free molecule, so a lower form may lie behind a barrier. A path may pass through such a form, and the values still count from the given one.", "the_layer_alone_in_rev-vdW-DF2": {"copies_by_their_bonds": {"Si to 1 Ru and 1 Si": 10, "Si to 2 Ru and 1 Si": 4}, "contacts_of_bonding_length_between_copies": {"Si–Si": 22}}, "search": "The learned potential PET-MAD began 36 scans and 80 guesses with the bonds half made, and refined the lowest. DFT tried 3 of its lowest paths, and a lower one may exist. Moves between sites are taken to be faster than the step.", "known_errors": ["Against 15 barriers of small molecules on Ru, Rh, Ir and NiAl, derived from measurements (three are those of functionals that match molecular beams, one of them RPBE), the mean absolute error was 0.41 eV (46% of the mean size) in rev-vdW-DF2, 0.50 (55%) in r²SCAN+rVV10, 0.35 (39%) in optB88-vdW and 0.16 (18%) in RPBE. On average rev-vdW-DF2 put the 7 from the gas 0.56 eV (77%) too low, the 5 splittings on the surface 0.29 eV (31%) too low and the 3 recombinations 0.28 eV (22%) too high. In rev-vdW-DF2, 29 differences between them of over 0.2 eV (0.87 on average) were 58% off, and 86% had the right sign. So rev-vdW-DF2 missed our pass mark (0.2 eV and 25%, with differences under 50% off and 85% right in sign). RPBE met it. Trends between faces are barely tested. No measured case had a halogen, a precursor or a large ligand, or was on Mo or a silicide.", "In all 26 whole reactions that were checked against tabulated enthalpies (of metal halides, carbonyls and RuO₄), all four methods put the way from the gaseous precursor to the film too far uphill, by a mean 1.6 to 1.9 eV a molecule (47% to 57% of the mean size). Their spread doesn't show this error, and how it's shared among the steps is unknown.", "That check is of clean faces. Among spectators only two values were checked, water's binding among O on Ru and CO's barrier to burning among O on Rh (with 0.44 of a layer, against the measured 0.5), and the mean absolute error was 0.18 eV (20% of the mean size) in rev-vdW-DF2, 0.33 (37%) in r²SCAN+rVV10, 0.18 (21%) in optB88-vdW and 0.27 (30%) in RPBE. These are too few for a pass.", "A lower arrangement may exist. A fragment that is no step's reactant has seldom had such a start.", "Of 161 random states and tops on covered faces, a search twice as long from another seed found one lower by over 0.1 eV for 29 (18%), by 1.12 eV at most, and only a higher one for 25. It found one for 1 of the 2 that had none.", "In 14 random cases with no spin in the narrower cells, VASP's r²SCAN+rVV10 gave the saddles' heights over their two ends within 0.008 eV of this program's on average (1.0% of their mean size), and 0.04 eV at worst."], "outcome": "On the lowest proposed path DFT couldn't converge this step's saddle, so the barrier is only an estimate, which may be too high or too low. The top is no stationary point: DFT relaxed it with its reacting coordinates held where PET-MAD's path was highest, and with springs on any other bond within the adsorbate that was about to part. ", "top_above_the_reactants_eV": {"clean": {"rev-vdW-DF2": 0.48, "r²SCAN+rVV10": 0.46, "optB88-vdW": 0.45, "RPBE": 0.43}}, "top_above_the_products_eV": {"clean": {"rev-vdW-DF2": 1.17, "r²SCAN+rVV10": 1.25, "optB88-vdW": 1.15, "RPBE": 1.72}}, "reaction_energy_eV": {"covered": {"rev-vdW-DF2": -1.65, "r²SCAN+rVV10": -1.92, "optB88-vdW": -1.71, "RPBE": -1.92, "range": "0.27 eV, 15% of their mean size (0.27 eV without RPBE)", "signs": "agree"}, "clean": {"rev-vdW-DF2": -0.69, "r²SCAN+rVV10": -0.79, "optB88-vdW": -0.7, "RPBE": -1.29}}, "in_rev-vdW-DF2": {"apart": {"RuCl4*": "Ru to 2 Si; Cl to 1 Si (×4)", "Si*": "Si to 3 Si", "RuCl3*": "Ru to 4 Si; Cl to 1 Si (×3)", "SiCl*": "Si to 3 Si"}, "at_the_top": {"bonds_to_the_slab_Å": {"Cl2–Si(l)": [2.25], "Cl4–Si(l)": [2.26], "Si6–Si(l)": [2.35, 2.43, 2.54]}, "own_bonds_Å": {"Ru1–Cl2": 2.39, "Ru1–Cl3": 2.25, "Ru1–Cl4": 2.49, "Ru1–Cl5": 2.31}, "bader_charge_e": -0.96, "bader_charges_e": {"Ru1": 0.9, "Cl2": -0.6, "Cl3": -0.42, "Cl4": -0.62, "Cl5": -0.52, "Si6": 0.3}, "work_function_eV": {"the_layer_alone": 4.31, "with_it": 5.6}, "moment_of_the_cell_μB": 2.27, "wavenumbers_cm-1": "17 26 42 45 62 83 87 106 113 182 192 214 223 231 244 294 301 367"}}, "notes": ["The equation's Si* is a further atom on the whole layer, which is often bound more weakly than the layer's own, and its coverage isn't the layer's. Handing the same piece to the layer's own atoms is another step, the plain splitting.", "The two faces' tops are bound in unlike ways, so their difference includes a change of path."], "doubts": ["Some of these results are doubtful; see the notes after them."], "notes_on_the_results": {"doubts": ["Si* moves distant atoms of the slab or the layer by up to 0.64 Å, so its energy may include a change of the face itself.", "In rev-vdW-DF2 1 of 5 starts of Si* didn't stay as they were. The lowest of those left the surface or changed its bonds, 0.05 eV above the given state.", "RuCl3* moves an atom of the slab or the layer by 0.87 Å, so it doesn't simply lie on the face as that was cut.", "In rev-vdW-DF2 1 of 4 starts of RuCl3* didn't stay as they were. The lowest of those became RuCl2* + Cl*, 0.40 eV above the given state, which may be short-lived.", "SiCl* moves distant atoms of the slab or the layer by up to 0.9 Å, so its energy may include a change of the face itself.", "In rev-vdW-DF2 1 of 5 starts of SiCl* didn't stay as they were. The lowest of those moved an atom of the surface by 1.8 Å, 0.13 eV above the given state.", "The top moves an atom of the slab or the layer by 0.93 Å, so it doesn't simply lie on the face as that was cut."]}, "run_times": ["a search for a fragment's layers with the learned potential PET-MAD (84 atoms): 1,604 s on 16 vCPUs (AMD EPYC).", "anneals by molecular dynamics, and relaxations with a learned potential, and not DFT (78 atoms): 102 s on one shared H100.", "relaxations with a learned potential, and not DFT (78 atoms): 2 s on one shared H100.", "rev-vdW-DF2 relaxation of a slab in our DFT code, 5 runs (78 atoms): 53 to 568 s each on 16 vCPUs (AMD EPYC, Intel Xeon).", "rev-vdW-DF2 single point on a slab in our DFT code, with a search for lower electronic states, 4 runs (78 to 84 atoms): 35 to 855 s each on 16 vCPUs (AMD EPYC, Intel Xeon).", "a search for a fragment's poses with the learned potential PET-MAD (83 atoms): 989 s on 16 vCPUs (Intel Xeon).", "a search for a step's saddles with the learned potential PET-MAD, 2 runs (84 atoms): 2,467 to 2,615 s each on 16 vCPUs (AMD EPYC).", "rev-vdW-DF2 search for a saddle and its ends in our DFT code, with the learned potential PET-MAD choosing the steps (84 atoms): 4,055 s on 16 vCPUs (Intel Xeon).", "r²SCAN+rVV10 single point on a slab in our DFT code, with a search for lower electronic states, 2 runs (78 to 84 atoms): 134 to 932 s each on 16 vCPUs (Intel Xeon).", "optB88-vdW single point on a slab in our DFT code, with a search for lower electronic states, 2 runs (78 to 84 atoms): 30 to 778 s each on 16 vCPUs (AMD EPYC, Intel Xeon).", "RPBE single point on a slab in our DFT code, with a search for lower electronic states, 2 runs (78 to 84 atoms): 29 to 162 s each on 16 vCPUs (AMD EPYC).", "rev-vdW-DF2 force constants of an adsorbate by finite differences in our DFT code (84 atoms): 1,032 s on 16 vCPUs (Intel Xeon)."]}